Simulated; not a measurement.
{"formula": "SrNiF6", "space_group": "R-3", "property": "effective masses", "method": {"name": "r²SCAN+U without spin–orbit coupling or phonons, as the bare bands' conductivity masses, averaged over each edge's carriers at 300 K", "program": "The DFT code and BoltzTraP2 26.3.1"}, "notes": ["A carrier's mass is the harmonic mean over directions.", "The distance to the next band is the least at one k-point, among the states within 0.1 eV of the edge.", "Coordinates of k are in the reciprocal axes of the conventional cell.", "The remaining notes are on the crystal's structure and ground state.", "In a compound of low-spin Fe, Co or Ni without moments, the gap in r²SCAN+U can be too wide as well as too narrow."], "caution": "Some of these results are doubtful; see the notes after them.", "structure": {"cell": {"a": 5.109, "c": 14.239}, "sites": [["Sr", "3a", 0, 0, 0], ["Ni", "3b", 0, 0, 0.5], ["F", "18f", -0.0615, 0.2464, 0.5724]], "relaxed_in": "r²SCAN+U (U = 2.4 eV on Ni)", "starting_structure": "a guess, made by putting other elements into a structure that a learned potential had relaxed, and scaling its cell"}, "values": {"electron_mass_mₑ": 6.8, "electron_masses_by_direction_mₑ": {"in the ab plane": 5.7, "along c": 11}, "electron_density_of_states_mass_mₑ": 12, "effective_density_of_conduction_states_at_300_K_per_cm3": 1.1e+21, "conduction_bottom_at": "zone-boundary point k = (0, 0.5, 1)", "distance_to_the_next_conduction_band_eV": 0.06, "hole_mass_mₑ": 7.1, "hole_masses_by_direction_mₑ": {"in the ab plane": 9.7, "along c": 4.6}, "hole_density_of_states_mass_mₑ": 18, "effective_density_of_valence_states_at_300_K_per_cm3": 2e+21, "valence_top_at": "zone-boundary point k = (0.5, 0, 0.5)", "distance_to_the_next_valence_band_eV": 0.0}, "ground_state": {"method": "r²SCAN+U", "program": "dft", "energy_above_hull_meV_per_atom": 35, "magnetic_order": "none"}, "notes_on_the_results": {"notes": ["The remaining notes are on the crystal's structure and ground state.", "The crystal's relaxation moved far from the starting structure.", "The crystal lies 35 meV per atom above another structure of this formula, a measured one (COD 1541846) in space group R-3m."], "on_the_method": {"known_error": "We have no test on bands as narrow as its electrons' and holes', whose masses depend strongly on the functional and the U, and whose real carriers often hop as small polarons."}}, "run_times": {"this_property": ["r²SCAN+U single point with band energies, 2 runs (8 atoms, 432 k-points): 16 s (bands at 160 k-points) and 17 s (bands at 78 k-points) on 4 vCPUs (Intel Xeon).", "r²SCAN+U single point with band energies, 3 runs (8 atoms, 432 k-points): from 7 s (bands at 305 k-points) to 15 s (bands at 320 k-points) on 16 vCPUs (Intel Xeon), summing to 32 s.", "BoltzTraP2, band interpolation and Boltzmann transport (8 atoms, 9 bands, 507 irreducible k-points): 9 s on 4 vCPUs (AMD EPYC).", "Together these used 11 vCPU-minutes."]}}